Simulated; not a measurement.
{"formula": "NaB12CP", "space_group": "Ima2", "property": "refractive index and optical absorption", "method": {"name": "r²SCAN by independent particles, moved to HSE06's gap, without excitons, local fields, phonons or spin–orbit coupling", "program": "dft", "known_error": "In our tests on 54 crystals with direct gaps over 1.2 eV, it missed the refractive index measured below the gap by 3% on average, while Abbe numbers were about a quarter too high, and absorption near the edge was often only half the measured."}, "notes": ["The onsets share the error of HSE06's gap. In our tests on 150 semiconductors to which it gave 1 to 4 eV, HSE06 missed the measured gap by 0.3 eV on average, and was up to about 1 eV too narrow in ionic ones.", "Coordinates of k are in the reciprocal axes of the conventional cell.", "The remaining notes are on the crystal's structure and ground state.", "The gap in r²SCAN is typically 20 to 30% too narrow, by our tests."], "values": {"refractive_index_at_long_wavelengths": 2.59, "electronic_permittivity": 6.73, "refractive_index_at_589_nm": 2.68, "refractive_index_at_589_nm_by_polarisation": {"along a": 2.67, "along b": 2.69, "along c": 2.68}, "birefringence_at_long_wavelengths": 0.012, "birefringence_at_589_nm": 0.014, "abbe_number": 26, "onset_of_direct_absorption_at_1_per_μm_eV": 4.26, "onset_above_band_gap_eV": 0.87, "onset_of_direct_absorption_at_10_per_μm_eV": 4.97, "direct_absorption_at_589_nm_per_μm": 0, "efficiency_of_an_ideal_solar_cell_0.5_μm_thick_by_direct_absorption_percent": 0.0}, "structure": {"cell": {"a": 5.754, "b": 8.201, "c": 10.252}, "sites": [["Na", "4b", 0.25, 0.0877, 0], ["B", "4b", 0.25, 0.5717, 0.1528], ["B", "4b", 0.25, 0.5934, 0.8315], ["B", "4b", 0.25, 0.7153, 0.4103], ["B", "4b", 0.25, 0.726, 0.5764], ["B", "8c", 0.0067, 0.1968, 0.6612], ["B", "8c", 0.0067, 0.713, 0.8225], ["B", "8c", 0.0871, 0.5918, 0.6847], ["B", "8c", 0.0908, 0.5838, 0.3025], ["C", "4b", 0.25, 0.1198, 0.5969], ["P", "4b", 0.25, 0.115, 0.4134]], "relaxed_in": "r²SCAN", "starting_structure": "a guess, made by putting other elements into another crystal's structure, and relaxing or resizing it with learned potentials"}, "ground_state": {"method": "r²SCAN", "program": "dft", "energy_above_hull_meV_per_atom": 0, "magnetic_order": "none"}, "notes_on_the_results": {"notes": ["Every transition is moved up by 0.64 eV, which makes the least direct gap 3.83 eV, as in HSE06. The band gap in HSE06 is 3.40 eV, and without phonons nothing is absorbed between the two.", "The transition across r²SCAN's least direct gap, at the zone-boundary point k = (0.5, 0.5, 0), is forbidden or nearly so: its Kane energy 2|p|²/m is under 0.01 eV. The first transition at that point whose mean Kane energy is 1 eV or more lies 1.69 eV higher.", "Direct absorption that is under 1 per μm, but can still matter in a thick piece, begins at the least direct gap of 3.83 eV.", "Some polarisation reaches 1 per μm at 4.23 eV, and at 4.38 eV all of them do, a spread of 0.15 eV. By axis, it is first reached at 4.23 eV along a, 4.32 eV along b and 4.38 eV along c.", "Up to 11 eV, the mean ε₂, smoothed by 0.1 eV, has a peak of 14 at 7.0 eV."]}, "run_times": {"this_property": ["HSE06 single point with band energies (30 atoms, 45 k-points, bands at 7 k-points): 25 s on 16 vCPUs (Intel Xeon).", "r²SCAN single point with independent-particle optics (30 atoms, 75 k-points, 119 bands, k·p interpolation between the k-points): 62 s on 4 vCPUs (Intel Xeon).", "r²SCAN single point with independent-particle optics (30 atoms, 75 k-points, 1 k-point for the optics, 41 empty bands): 28 s on 4 vCPUs (Intel Xeon).", "Together these used 13 vCPU-minutes."]}}